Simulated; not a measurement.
{"formula": "SrAgBiS3", "space_group": "P2_1/m", "property": "band gap", "method": {"name": "HSE06, without phonons or spin–orbit coupling, but for the values that name the coupling", "program": "dft", "known_error": "In our tests on 56 compounds of Tl, Pb or Bi, HSE06 without spin–orbit coupling missed the measured gap by 0.5 eV on average, and was usually too wide."}, "notes": ["The change that spin–orbit coupling makes to the gap is from HSE06 made self-consistent with it.", "In our tests on 16 gaps under 4 eV, HSE06 with the coupling was 0.2 eV narrower than measured on average, and it can be 1 eV narrower in an ionic crystal.", "Coordinates of k are in the reciprocal axes of the conventional cell."], "values": {"band_gap_eV": 1.96, "gap_type": "indirect", "valence_top_at": "zone-boundary point k = (0, 0, 0.5)", "conduction_bottom_at": "zone-boundary point k = (0.5, 0, −0.5)", "least_direct_gap_eV": 2.01, "least_direct_gap_at": "zone-boundary point k = (0.5, 0, −0.5)", "band_gap_with_spin_orbit_eV": 1.3, "least_direct_gap_with_spin_orbit_eV": 1.36}, "structure": {"cell": {"a": 8.283, "b": 4.062, "c": 8.935, "beta": 103.72}, "sites": [["Ag", "2e", 0.0939, 0.25, 0.0869], ["Sr", "2e", 0.193, 0.25, 0.7397], ["Bi", "2e", 0.6734, 0.25, 0.6624], ["S", "2e", 0.0985, 0.25, 0.3774], ["S", "2e", 0.5682, 0.25, 0.3445], ["S", "2e", 0.7528, 0.25, 0.9973]], "relaxed_in": "r²SCAN+rVV10", "starting_structure": "a calculated one from the Alexandria database"}, "ground_state": {"method": "r²SCAN+rVV10", "program": "dft", "energy_above_hull_meV_per_atom": 41, "band_gap_eV": 1.46, "band_gap_with_spin_orbit_eV": 0.83, "magnetic_order": "none"}, "run_times": {"this_property": ["HSE06 single point with band energies, 2 runs (12 atoms): 19 s (12 k-points, bands at 1 k-point) and 30 s (48 k-points, bands at 2 k-points) on 16 vCPUs (AMD EPYC).", "HSE06+SOC single point with band energies (12 atoms, 12 k-points, bands at 1 k-point): 84 s on 16 vCPUs (AMD EPYC).", "Together these used 35 vCPU-minutes."]}}